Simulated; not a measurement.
{"formula": "V2I3Br", "space_group": "C2/m", "property": "band gap and magnetic moments under pressure", "method": {"name": "r²SCAN+U+rVV10 (U = 1 eV on V), from cells of slightly less and more volume with the shape and atoms relaxed, at 0 K", "program": "dft", "known_error": "In our tests of r²SCAN on nine mostly stiff crystals without moments, the gap's dE/d ln V was on average 1.0 eV from the measured one and its dE/dP 7 meV per GPa, though a soft crystal's error per GPa can be many times that, and those tests say nothing of a magnet's slopes."}, "notes": ["Its molecules, chains or layers are only weakly bound to one another, so the modulus, and any slope per GPa, is rough.", "The slopes leave out spin–orbit coupling, which can change them.", "The remaining notes are on the crystal's structure and ground state.", "In our tests on five chlorides and bromides, the gap in r²SCAN with a U was up to 1.5 eV too narrow.", "r²SCAN+U+rVV10 can choose the wrong magnetic order, or give one to a crystal that really has none."], "caution": "Some of these results are doubtful; see the notes after them.", "values": {"gap_slope_with_pressure_meV_per_GPa": -58.4, "gap_slope_with_log_volume_eV": 0.93, "least_direct_gap_slope_with_log_volume_eV": 0.83, "log_moment_slope_with_log_volume": 0.03, "hydrostatic_bulk_modulus_GPa": 16.0}, "structure": {"cell": {"a": 17.616, "b": 4.032, "c": 13.751, "beta": 129.77}, "sites": [["V", "4i", 0.2484, 0, 0.1286], ["V", "4i", 0.2528, 0, 0.6287], ["I", "4i", 0.1228, 0, 0.1903], ["I", "4i", 0.3719, 0, 0.5523], ["I", "4i", 0.3697, 0, 0.0595], ["Br", "4i", 0.1472, 0, 0.7064]], "relaxed_in": "r²SCAN+U+rVV10 (U = 1 eV on V)", "starting_structure": "a guess, made by putting other elements into another crystal's structure, and relaxing or resizing it with learned potentials"}, "ground_state": {"method": "r²SCAN+U+rVV10", "program": "dft", "energy_above_hull_meV_per_atom": 12, "band_gap_eV": 2.73, "band_gap_with_spin_orbit_eV": 2.69, "magnetic_order": "antiferromagnetic", "kind_of_order_is_decided_in_this_method": false}, "notes_on_the_results": {"notes": ["With 2% less and more volume (steps of 0.02 in ln V), and the shape and atoms relaxed, in the same magnetic order, the pressure changes by +0.36 and −0.28 GPa, which is a bulk modulus of 16.0 GPa. Each 1% of volume changes a by 0.48%, b by 0.14% and c by 0.17%, and the angles too.", "The r²SCAN+U+rVV10 gap changes by −20 meV when squeezed and by +18 meV when stretched, so dE/d ln V is 0.93 eV and dE/dP is −58.4 meV per GPa.", "The least direct gap changes by −17 meV when squeezed and by +16 meV when stretched, so its dE/d ln V is 0.83 eV and its dE/dP is −52.0 meV per GPa.", "The integral of the spin density's size, which is 1.05 μB per atom, changes by −0.07% when squeezed and by +0.07% when stretched, so d ln m/d ln V is 0.03.", "A slope of under 1 eV in the volume is within the method's error, so even its sign is unsure.", "The remaining notes are on the crystal's structure and ground state.", "The magnetic order is undecided, since the lowest states are too close to rank with confidence."]}, "run_times": {"this_property": ["r²SCAN+U+rVV10 relaxation in a fixed cell, 9 runs (24 atoms, 54 k-points, spin-polarised): from 46 s (1 step) to 2.3 min (4 steps) on 16 vCPUs (Intel Xeon), summing to 12 min.", "r²SCAN+U+rVV10 single point with band energies, 3 runs (24 atoms, 54 k-points, bands at 34 k-points, spin-polarised): 69 s to 2.2 min each on 16 vCPUs (Intel Xeon), summing to 5.0 min.", "Together these used 4.5 vCPU-hours."]}}